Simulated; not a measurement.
{"formula": "C15H14F2N2O", "space_group": "P2_12_12", "property": "spin–orbit splittings at the band edges", "method": {"name": "r²SCAN with spin–orbit coupling", "program": "dft", "known_error": "In our tests on 11 semiconductors with no atom heavier than tellurium, r²SCAN's split-off energies were typically 5% under the measured ones (in Carrier and Wei, arXiv:cond-mat/0403409), while its gaps are usually too narrow, and its spin splittings have had only one test against measurement (Sakano et al., arXiv:1205.3005)."}, "notes": ["The bands, and so the gap, were made self-consistent with spin–orbit coupling, with no atom moved.", "Coordinates of k are in the reciprocal axes of the conventional cell.", "The remaining notes are on the crystal's structure and ground state.", "In a crystal of molecules, the gap in r²SCAN+rVV10 was typically 35 to 45% narrower than by G₀W₀ in our tests."], "caution": "The crystal's structure or ground state is in some doubt; see the notes after the results.", "structure": {"cell": {"a": 5.936, "b": 23.277, "c": 4.588}, "sites": [["C", "2a", 0, 0, 0.0333], ["C", "4c", 0.0677, 0.5958, 0.6452], ["C", "4c", 0.0711, 0.3018, 0.384], ["C", "4c", 0.1323, 0.6729, 0.3139], ["C", "4c", 0.1383, 0.3798, 0.7234], ["C", "4c", 0.2051, 0.6221, 0.4398], ["C", "4c", 0.2055, 0.3287, 0.5915], ["C", "4c", 0.2108, 0.9093, 0.0607], ["H", "4c", 0.1017, 0.9629, 0.4125], ["H", "4c", 0.121, 0.5557, 0.7439], ["H", "4c", 0.1255, 0.2629, 0.275], ["H", "4c", 0.0782, 0.8794, -0.0067], ["H", "4c", 0.1339, 0.8098, 0.3499], ["H", "4c", 0.1947, 0.4216, 0.1341], ["H", "4c", 0.1362, 0.1032, 0.6247], ["O", "2a", 0, 0, 0.7613], ["N", "4c", 0.1153, 0.9606, 0.1918], ["F", "4c", 0.2653, 0.6982, 0.1117]], "relaxed_in": "r²SCAN+rVV10", "starting_structure": "a measured one from the Crystallography Open Database"}, "values": {"r²SCAN_gap_without_the_coupling_eV": 3.83, "r²SCAN_gap_with_the_coupling_eV": 3.83, "valence_top_at": "zone-boundary point k = (0, 0, 0.5)", "conduction_bottom_at": "near k = (0.46, 0, 0)", "valence_spin_splitting_meV": 0, "valence_spin_splitting_coefficient_α_eV_Å": "under 0.05", "conduction_spin_splitting_meV": 0}, "ground_state": {"method": "r²SCAN+rVV10", "program": "dft", "energy_above_hull_meV_per_atom": 231, "magnetic_order": "none"}, "notes_on_the_results": {"notes": ["Without the coupling, neither edge is a threefold level that lies clear of the other bands, so no split-off energy is given.", "Spins at the valence edge: the band's two branches lie within 1 meV of each other. Near the zone-boundary point k = (0, 0, 0.5) they have no splitting that is linear in k, or one with a coefficient under 0.05 eV Å.", "Spins at the conduction edge: the band's two branches lie within 1 meV of each other. The edge lies 0.044 Å⁻¹ from the zone-boundary point k = (0.5, 0, 0), where time reversal makes them meet, and 2.5 meV lower than the band there. That is more than the splitting, so the edge has been moved by something else, and no linear coefficient describes it.", "The remaining notes are on the crystal's structure and ground state.", "The crystal's relaxation moved far from the starting structure.", "Its volume ends 7% smaller than in the measured structure from which it began. The calculation leaves out thermal and zero-point expansion."]}, "run_times": {"this_property": ["r²SCAN single point, 2 runs (68 atoms): 6 s (18 k-points) and 30 s (60 k-points) on 16 vCPUs.", "r²SCAN single point with band energies, 5 runs (68 atoms, 18 k-points): from 7 s (bands at 6 k-points) to 37 s (bands at 49 k-points) on 16 vCPUs, summing to 94 s.", "r²SCAN+SOC single point with band energies (68 atoms, 18 k-points, with a search for the band edges over many further k-points): 4.5 min on 16 vCPUs (Intel Xeon).", "Together these used 1.8 vCPU-hours."]}}